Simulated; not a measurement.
{"formula": "Al2W3O12", "space_group": "Pbcn", "property": "the electronic and static permittivities, Born charges and optical vibrations at Γ", "method": {"name": "the dielectric response, starting from the crystal as relaxed in HSEsol", "program": "our DFT code", "run_in": "HSEsol", "as_run": ["Our DFT code calculated the response to a field and the vibrations at Γ by perturbation theory in HSEsol, for the relaxed crystal. The force constants come from a coarser k-mesh than usual, and are corrected by the change that r²SCAN shows between the two."], "by_quantity": ["birefringence: HSEsol, of the electrons alone, at long wavelengths; in size", "refractive index: HSEsol, of the electrons alone, at long wavelengths"], "in_general": "Perturbation theory gives the electronic permittivity and, except in most magnets, the Born charges. Where it can't take the ground state's functional, another stands in. Harmonic vibrations give the ions' part. Against measurements, r²SCAN's electronic permittivity was typically 5% off (HSE06's 2%), at worst 31% high or 66% low, and the top frequency 3%. Across 120 crystals, r²SCAN's static permittivity was typically 4% off below 20, and 21% above. Our DFT code gives the electrons' response and force constants. A repeat uses VASP. Our own scripts take slopes where runs give only forces or Berry phases, impose symmetry and sum rules, find the modes, and apply Gonze and Lee's formulas."}, "notes": ["Our DFT code calculated the response to a field and the vibrations at Γ by perturbation theory in HSEsol, for the relaxed crystal. The force constants come from a coarser k-mesh than usual, and are corrected by the change that r²SCAN shows between the two."], "values": {"electronic_permittivity": 2.78, "static_permittivity": 5.8, "refractive_index": 1.667, "birefringence": 0.018, "lowest_optical_vibration_at_Γ_in_cm⁻¹": 37, "highest_vibration_at_Γ_without_the_longitudinal_shift_in_cm⁻¹": 1092, "highest_vibration_at_Γ_with_the_longitudinal_shift_in_cm⁻¹": 1092}, "structure": {"cell": {"a": 12.595, "b": 9.029, "c": 9.117}, "sites": [["Al", "8d", 0.1188, 0.2502, 0.0337], ["W", "4c", 0, 0.5247, 0.25], ["W", "8d", 0.1445, 0.105, 0.3823], ["O", "8d", 0.0219, 0.1836, 0.43], ["O", "8d", 0.0661, 0.3641, 0.8786], ["O", "8d", 0.0939, 0.4113, 0.1616], ["O", "8d", 0.139, 0.0875, 0.9101], ["O", "8d", 0.1673, 0.1389, 0.1947], ["O", "8d", 0.245, 0.1835, 0.4913]], "relaxed_in": "HSEsol", "starting_structure": "a calculated one from the Materials Project"}, "notes_on_the_results": {"notes": ["Electronic permittivity ε∞, with the ions held: 2.75 along a, 2.81 along b and 2.78 along c, with a mean of 2.78. Well below the gap and above the vibrations, the mean gives a refractive index of 1.667, and the birefringence is 0.018.", "Born charges in e, as means over directions, with their range over an element's sites: Al +4.24, W +3.88 to +3.98, O −1.80 to −1.63.", "Static permittivity, with the ions free and the cell held: 5.59 along a, 5.85 along b and 5.83 along c, with a mean of 5.75. Of the 2.97 that the ions add to the mean, 0.44 comes from the vibration at 440 cm⁻¹ (kinetic energy 72% Al and 25% O), 0.37 from that at 440 cm⁻¹ (70% Al and 26% O) and 0.30 from that at 431 cm⁻¹ (65% Al and 30% O). The lowest vibration that adds 0.1 or more is at 362 cm⁻¹ (85% O and 11% W), and adds 0.18. The polar vibrations' mean frequency, weighted by what each adds and taken over inverse squares, is 406 cm⁻¹. That leaves out those under 130 cm⁻¹, which together add only 0.10.", "Optical vibrations at Γ, without the longitudinal shift, run from 37 to 1092 cm⁻¹, and number 201. The lowest one's kinetic energy is 81% O and 19% W, and the highest one's 100% O. With the field that a long polar wave brings, the polar vibrations reach 1089 cm⁻¹ at most, so the highest frequency is still the 1092 of one that isn't polar."]}, "run_times": {"this_calculation": ["Our DFT code, HSEsol DFPT Γ-point phonons with their ground state (68 atoms, 4 k-points): 1.9 h on 32 vCPUs (AMD EPYC).", "Our DFT code, r²SCAN DFPT Γ-point phonons with their ground state, 2 runs (68 atoms): 90 s (4 k-points) and 3.3 min (8 k-points) on 16 vCPUs (AMD EPYC).", "Our DFT code, HSEsol single point (68 atoms, 4 k-points): 3.5 min on 16 vCPUs (AMD EPYC).", "Our DFT code, HSEsol DFPT permittivity and Born charges with their ground state (68 atoms, 4 k-points): 26 min on 32 vCPUs (AMD EPYC).", "Together these used 76 vCPU-hours."]}}